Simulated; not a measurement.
{"material": "amorphous SiO₂/largely crystalline HfO₂ with an oxide layer of Nd", "family": "dipole layers between amorphous silica and largely crystalline hafnia", "design": {"dopant": "Nd", "codopant": null, "share": 50}, "added_cations_1e14_per_cm2": {"Nd": 7.26}, "method": "Learned potentials made this structure. NEP89 quenched the two films, and PET-MAD relaxed them, and then, with every mass set to 25 u, melted the middle of the stack at 5000 K, held it at 3200 K for 4.5 ps, cooled it to 1400 K in 9 ps and then to 100 K, and relaxed it. r²SCAN in our DFT code at 500 eV (PAW, Γ point, dipole correction) then relaxed it for up to 12 steps, towards 0.12 eV/Å. Atoms tagged 0 stayed where the potentials put them, and those tagged 2 moved as one body. The undoped stacks' and crystalline oxides' values were calculated beforehand in our DFT code, with the same PAW files. A threshold shift is the vacuum step of a blank, which is the same stack with a layer of HfO₂, less this stack's. The learned potential is poor for open 4f shells, so it melted La in place of Nd, and only the DFT relaxation tells the two apart. There Nd is trivalent, with its 4f electrons held in the core, so their levels are left out of the gap.", "check_against_measurements": "This method missed its check: for six elements, differences between mean shifts were 0.32 V off, where 0.25 was allowed and predicting no change gives 0.44. That supports a large change's direction, and not its size. The other quantities are unchecked. No measured shift was compared for Nd.", "limits": "There is no silicon channel, gate metal or fixed charge, and the layer was put at the interface by hand. The potentials have no explicit long-range electrostatics. PET-MAD's energies favour large dipoles more than r²SCAN's do, so it probably exaggerates differences between layers. The slab's free faces can set its gap. The melt's height is fixed by an assumed volume for each oxide, which the added thickness mostly repeats.", "note": "This is one small glass. Its step scatters from glass to glass by 0.6 to 1.2 V, depending on the layer, so only the mean of many is a prediction. A state's shares are as our DFT code divides it among the atoms, and another division would give other shares.", "caution": "Some of these results are doubtful; see the notes after them.", "zero_of_the_shifts": "The blank only adds HfO₂ to HfO₂, which should shift nothing, yet its vacuum step lies 0.26 ± 0.05 V from that of the stack with no layer, for an unknown cause. So the zero of these shifts is unsure by about that much, and those from the blank were mostly more negative than the measured ones.", "threshold_shift_of_all_cells_V": {"mean": -0.508, "standard_error": 0.069, "cells": 127, "mean_from_the_stack_with_no_layer": -0.242}, "r2SCAN": {"vacuum_step_hafnia_less_silica_eV": -0.66, "slab_gap_eV": 3.691, "highest_filled_state_shares": {"O": 0.95, "Si": 0.0, "Hf": 0.03, "Nd": 0.02}, "lowest_empty_state_shares": {"O": 0.5, "Si": 0.0, "Hf": 0.46, "Nd": 0.04}, "threshold_shift_V": -1.015, "largest_force_left_eV_per_angstrom": 0.156, "dopants": {"Nd": {"effective_coordination_number": 5.8, "oxygen_bond_angstrom": 2.409, "share_of_its_oxygens_on_Si": 0.47, "share_of_its_oxygens_on_Hf": 0.56}}, "Si_O_Si_bridges": 42, "oxygens_on_one_Si": 12, "O_O_bonds": 0}, "structure_from_the_learned_potentials": {"cell_angstrom": [10.5, 10.5, 30.0], "elements": "O O O Si O O O Si Si Si O O O O Si O O O O O O O O O O Si Si O O O Si Si O Si O O Si O O O Si Si Si O Si O O Si O O O O O O O O Si O Si O O Si Si O Si O Si Si O Si O O O Hf O O Hf O O Hf O O O Hf O O Hf Hf Hf O O Hf Hf O O O Hf Hf O O O O O O O Hf O Hf Hf Hf O O O O O O O Hf O O Hf O O Hf O Hf O O O Hf Hf O Hf O O O O O O O O Hf Hf O O O Nd Nd O O Nd O Nd O Nd Nd Nd O O Nd O O O O", "tags": "10011101101011011000001010011010111000100000101001110010001011000011011122122111111212222111221121222212211112121222111122112111111121211222212111111111111111111111", "positions_angstrom": [[6.403, 1.538, 12.219], [8.244, 7.063, 5.482], [1.873, 1.411, 7.301], [5.733, 4.434, 15.515], [4.01, 9.726, 20.011], [2.384, 6.148, 10.441], [1.326, 9.439, 7.57], [6.368, 6.323, 10.872], [9.774, 2.662, 9.91], [7.905, 9.722, 8.777], [7.863, 3.694, 12.004], [9.821, 8.393, 6.76], [5.966, 7.845, 10.73], [6.318, 3.926, 14.022], [4.308, 3.884, 6.69], [4.471, 9.809, 11.571], [5.985, 3.084, 10.123], [9.495, 9.501, 9.107], [7.973, 9.884, 5.566], [5.726, 4.216, 5.967], [7.394, 2.097, 5.834], [3.8, 10.243, 7.795], [8.643, 5.21, 14.148], [7.485, 3.846, 7.883], [7.355, 5.83, 9.692], [7.238, 3.66, 6.27], [0.405, 1.994, 7.05], [1.858, 3.002, 13.197], [7.021, 6.102, 12.378], [1.698, 5.361, 8.037], [0.742, 8.738, 13.626], [2.68, 9.256, 8.418], [3.449, 3.715, 10.822], [2.827, 9.919, 11.489], [8.435, 1.877, 10.435], [7.784, 0.582, 7.896], [1.443, 4.853, 6.506], [3.001, 4.612, 5.996], [5.857, 6.058, 15.325], [8.394, 4.509, 5.492], [8.338, 4.94, 8.741], [3.43, 1.327, 7.691], [1.965, 6.646, 8.976], [0.536, 7.417, 9.033], [6.056, 9.35, 11.309], [4.382, 4.26, 8.294], [9.403, 4.241, 9.742], [0.031, 8.687, 8.163], [7.431, 8.528, 7.739], [2.388, 9.652, 9.961], [9.676, 9.081, 13.436], [6.867, 9.344, 12.697], [0.649, 3.451, 6.414], [0.347, 5.81, 5.703], [6.942, 9.991, 10.066], [4.195, 2.248, 6.603], [9.213, 5.822, 6.018], [9.158, 5.789, 7.645], [7.472, 4.719, 13.18], [9.852, 1.128, 6.17], [3.005, 5.412, 12.853], [1.124, 1.877, 12.322], [8.248, 0.815, 6.342], [3.086, 7.684, 8.357], [8.273, 8.459, 6.323], [10.147, 2.132, 8.446], [3.436, 5.276, 11.353], [4.452, 3.291, 9.616], [3.798, 1.894, 9.163], [7.091, 2.495, 11.149], [2.464, 0.942, 11.959], [4.964, 5.577, 10.884], [9.462, 1.053, 22.242], [5.538, 9.889, 22.943], [5.404, 6.529, 20.513], [4.264, 2.747, 24.141], [5.737, 6.21, 22.63], [3.417, 7.927, 18.033], [9.837, 7.905, 21.73], [2.499, 4.115, 20.538], [6.194, 6.932, 18.189], [5.732, 1.253, 18.31], [5.831, 2.428, 20.497], [3.158, 7.772, 23.887], [8.631, 1.958, 19.691], [1.37, 4.423, 22.448], [5.631, 2.677, 22.6], [8.091, 1.01, 23.779], [0.7, 6.419, 22.43], [7.923, 9.91, 15.658], [5.52, 8.705, 15.808], [6.01, 0.003, 16.581], [2.917, 4.426, 23.75], [3.718, 9.727, 24.336], [9.25, 3.828, 21.959], [7.592, 6.822, 21.622], [0.299, 2.621, 22.707], [0.218, 7.484, 19.413], [6.337, 8.158, 23.432], [7.186, 5.997, 24.128], [4.124, 4.33, 22.105], [6.652, 4.395, 22.224], [0.658, 4.809, 15.562], [9.052, 9.531, 23.741], [1.463, 8.367, 22.978], [9.081, 9.216, 17.252], [1.803, 7.648, 20.646], [3.852, 0.865, 18.995], [9.567, 4.051, 19.944], [8.312, 7.631, 23.302], [3.165, 5.595, 19.582], [9.46, 2.68, 24.26], [10.218, 0.489, 17.169], [1.786, 2.756, 24.313], [1.888, 6.181, 24.192], [1.442, 0.764, 22.772], [10.41, 3.314, 18.225], [7.069, 7.702, 19.909], [0.336, 5.557, 20.527], [0.283, 6.072, 18.019], [0.049, 9.86, 22.179], [4.191, 7.8, 22.229], [7.474, 10.036, 18.231], [7.003, 0.836, 19.932], [6.475, 0.067, 24.518], [1.822, 0.131, 16.558], [3.473, 2.959, 19.28], [8.817, 7.94, 18.967], [6.636, 9.432, 20.813], [3.65, 7.695, 20.013], [0.006, 1.29, 19.039], [4.347, 3.6, 15.532], [8.224, 4.323, 23.626], [1.883, 9.019, 12.45], [6.755, 0.948, 22.214], [3.36, 5.78, 16.528], [0.006, 10.128, 20.197], [6.985, 2.762, 24.109], [9.616, 6.056, 23.638], [4.141, 0.95, 22.265], [4.342, 6.038, 24.15], [4.822, 7.155, 16.828], [3.017, 1.146, 23.911], [2.282, 1.696, 15.567], [8.046, 4.958, 19.144], [0.828, 2.694, 20.598], [5.764, 4.377, 19.156], [9.0, 5.104, 16.784], [9.018, 7.467, 16.185], [1.374, 9.361, 15.042], [8.249, 0.609, 13.612], [0.617, 8.698, 17.795], [2.246, 3.69, 16.801], [1.918, 1.076, 18.414], [0.683, 4.982, 13.269], [7.555, 7.779, 14.406], [4.232, 2.119, 13.762], [0.518, 2.562, 10.934], [5.9, 1.127, 15.016], [1.453, 7.065, 16.252], [10.376, 1.229, 13.061], [6.633, 4.111, 16.824], [0.84, 7.144, 13.915], [3.853, 0.036, 17.11]]}, "structure_after_r2SCAN": {"cell_angstrom": [10.5, 10.5, 30.0], "elements": "O O O Si O O O Si Si Si O O O O Si O O O O O O O O O O Si Si O O O Si Si O Si O O Si O O O Si Si Si O Si O O Si O O O O O O O O Si O Si O O Si Si O Si O Si Si O Si O O O Hf O O Hf O O Hf O O O Hf O O Hf Hf Hf O O Hf Hf O O O Hf Hf O O O O O O O Hf O Hf Hf Hf O O O O O O O Hf O O Hf O O Hf O Hf O O O Hf Hf O Hf O O O O O O O O Hf Hf O O O Nd Nd O O Nd O Nd O Nd Nd Nd O O Nd O O O O", "tags": "10011101101011011000001010011010111000100000101001110010001011000011011122122111111212222111221121222212211112121222111122112111111121211222212111111111111111111111", "positions_angstrom": [[6.479, 1.557, 12.204], [8.244, 7.063, 5.482], [1.873, 1.411, 7.301], [6.144, 4.305, 15.559], [4.349, 9.591, 19.716], [2.392, 6.112, 10.426], [1.326, 9.439, 7.57], [6.392, 6.361, 10.848], [9.822, 2.672, 9.918], [7.905, 9.722, 8.777], [7.864, 3.771, 11.839], [9.821, 8.393, 6.76], [5.957, 7.869, 10.691], [6.5, 3.92, 13.963], [4.308, 3.884, 6.69], [4.529, 9.858, 11.56], [6.016, 3.026, 10.059], [9.495, 9.501, 9.107], [7.973, 9.884, 5.566], [5.726, 4.216, 5.967], [7.394, 2.097, 5.834], [3.8, 10.243, 7.795], [8.828, 5.23, 13.95], [7.485, 3.846, 7.883], [7.401, 5.87, 9.688], [7.238, 3.66, 6.27], [0.405, 1.994, 7.05], [1.979, 3.1, 13.155], [7.035, 6.156, 12.368], [1.698, 5.361, 8.037], [0.769, 8.758, 13.425], [2.68, 9.256, 8.418], [3.514, 3.72, 10.833], [2.894, 9.993, 11.443], [8.5, 1.853, 10.442], [7.784, 0.582, 7.896], [1.443, 4.853, 6.506], [3.001, 4.612, 5.996], [6.3, 5.942, 15.52], [8.394, 4.509, 5.492], [8.338, 4.94, 8.741], [3.43, 1.327, 7.691], [1.965, 6.646, 8.976], [0.536, 7.417, 9.033], [6.093, 9.356, 11.305], [4.382, 4.26, 8.294], [9.426, 4.242, 9.718], [0.031, 8.687, 8.163], [7.431, 8.528, 7.739], [2.422, 9.74, 9.927], [9.706, 9.103, 13.208], [6.956, 9.308, 12.655], [0.649, 3.451, 6.414], [0.347, 5.81, 5.703], [6.958, 10.013, 10.062], [4.195, 2.248, 6.603], [9.213, 5.822, 6.018], [9.158, 5.789, 7.645], [7.584, 4.751, 13.067], [9.852, 1.128, 6.17], [3.106, 5.501, 12.82], [1.223, 1.944, 12.349], [8.248, 0.815, 6.342], [3.086, 7.684, 8.357], [8.273, 8.459, 6.323], [10.147, 2.132, 8.446], [3.503, 5.29, 11.326], [4.477, 3.28, 9.605], [3.798, 1.894, 9.163], [7.134, 2.488, 11.095], [2.543, 0.994, 11.961], [5.016, 5.575, 10.812], [10.19, 1.143, 21.945], [6.266, 9.979, 22.646], [6.125, 6.465, 20.25], [4.992, 2.837, 23.844], [6.465, 6.3, 22.333], [3.464, 7.732, 17.828], [10.602, 8.035, 21.402], [3.23, 4.119, 20.266], [6.164, 7.507, 18.099], [6.084, 1.042, 18.139], [6.629, 2.577, 20.216], [3.885, 7.862, 23.59], [9.178, 1.872, 19.365], [2.098, 4.513, 22.15], [6.359, 2.767, 22.303], [8.819, 1.1, 23.482], [1.428, 6.509, 22.133], [8.207, 9.849, 15.499], [5.78, 8.597, 15.447], [6.321, -0.172, 16.398], [3.645, 4.516, 23.453], [4.446, 9.817, 24.038], [9.92, 3.854, 21.659], [8.273, 7.042, 21.295], [1.027, 2.711, 22.41], [0.947, 7.551, 19.135], [7.065, 8.248, 23.135], [7.914, 6.087, 23.831], [4.852, 4.42, 21.808], [7.38, 4.485, 21.926], [0.851, 4.829, 15.299], [9.779, 9.621, 23.444], [2.191, 8.458, 22.68], [9.533, 9.207, 17.042], [2.592, 7.224, 20.437], [4.197, 0.728, 18.722], [10.132, 4.218, 19.67], [9.04, 7.722, 23.005], [4.065, 5.319, 19.002], [10.188, 2.77, 23.963], [10.618, 0.54, 16.979], [2.514, 2.846, 24.016], [2.616, 6.271, 23.894], [2.169, 0.854, 22.475], [10.873, 3.418, 17.913], [7.634, 7.884, 19.568], [0.734, 5.7, 20.292], [0.768, 6.108, 17.776], [0.777, 9.95, 21.882], [4.919, 7.89, 21.932], [7.898, 9.844, 18.094], [7.514, 0.868, 19.68], [7.203, 0.157, 24.221], [2.141, 0.124, 16.282], [4.131, 2.675, 19.438], [9.483, 7.996, 18.799], [7.104, 9.512, 20.6], [4.376, 7.58, 19.661], [0.554, 1.4, 18.8], [4.742, 3.514, 15.687], [8.952, 4.413, 23.329], [1.928, 9.03, 12.294], [7.482, 1.038, 21.917], [3.511, 5.862, 15.948], [0.895, 10.218, 19.89], [7.713, 2.852, 23.812], [10.344, 6.146, 23.341], [4.869, 1.04, 21.968], [5.07, 6.128, 23.852], [4.93, 7.167, 16.544], [3.745, 1.236, 23.614], [2.723, 1.637, 15.232], [8.578, 5.107, 18.844], [1.437, 2.848, 20.254], [6.357, 4.402, 18.994], [9.393, 5.089, 16.576], [9.36, 7.432, 16.022], [1.422, 9.382, 14.816], [8.338, 0.549, 13.485], [1.08, 8.786, 17.449], [2.478, 3.743, 16.453], [2.409, 1.382, 17.928], [0.791, 5.02, 13.055], [7.798, 7.745, 14.308], [4.501, 2.143, 13.772], [0.566, 2.621, 10.95], [6.186, 1.058, 14.926], [1.633, 7.091, 15.902], [10.466, 1.318, 13.098], [7.192, 3.896, 16.718], [0.827, 7.166, 13.672], [4.152, -0.19, 16.851]]}, "notes_on_the_results": {"known_limit": "Where our DFT code holds a lanthanide's 4f shell in the core, it uses pslibrary's PAW files with an added f projector. That projector was set by agreement with VASP, so a repeat in VASP isn't wholly independent. "}, "run_times": ["melt and quench of 2 cells with the learned potential PET-MAD, 64 runs (164 atoms): 2,869 to 5,592 s each on 4 vCPUs (AMD EPYC, Intel Xeon).", "r²SCAN relaxation in our DFT code, 127 runs (164 atoms): 146 to 1,504 s each on 16 vCPUs (AMD EPYC, Intel Xeon).", "HSE06 single point in our DFT code, 4 runs (164 atoms): 504 to 680 s each on 16 vCPUs (AMD EPYC, Intel Xeon)."]}